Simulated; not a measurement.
{"formula": "BaCu4TiO(PO4)4", "space_group": "P42_12", "property": "magnetic ordering temperature, exchange couplings and magnons", "method": {"name": "r²SCAN+U (U = 3 eV on Cu and 1.4 eV on Ti) fit to collinear orders' energies, with a classical Monte Carlo", "program": "The DFT code and UppASD 6.0.2", "known_error": "Our tests had too few crystals with such spins to give its error."}, "notes": ["These values belong to the calculated collinear order, which may well not be the real one, and another order would have others.", "The couplings are from the energies of collinear orders, with the relaxed crystal held. 19 runs were made, in cells of up to 108 atoms. The k-meshes have 8 to 16 points.", "Without a U, this fit gave KCuF₃ five times its measured temperature, so with spins on Cu its temperatures may be far too high.", "The model leaves out anisotropy, which can hold a collinear order against a small gain.", "The Curie–Weiss temperature is much rougher than an ordering temperature, and can have the wrong sign where couplings compete.", "A coupling's neighbours are the number of such pairs that an atom of its first site has, on average.", "With the same couplings, quantum spins S would have mean-field and Curie–Weiss temperatures (S + 1)/S times as large as these classical ones.", "With a U the couplings and magnons may still be too strong. Classical spins order too low, which can hide that in the temperature.", "The remaining notes are on the crystal's structure and ground state.", "In our tests on ten oxides and oxychlorides of divalent Cu, the gap in r²SCAN with a U missed measured ones by 0.4 eV on average, and was from 1.0 too narrow to 0.4 too wide.", "r²SCAN+U can choose the wrong magnetic order, or give one to a crystal that really has none."], "caution": "The crystal's structure or ground state is in some doubt; see the notes after the results.", "structure": {"cell": {"a": 9.608, "c": 7.143}, "sites": [["Ba", "2a", 0, 0, 0], ["Cu", "8g", 0.0136, 0.2698, 0.4012], ["Ti", "2c", 0, 0.5, 0.9809], ["P", "8g", 0.1906, 0.7203, 0.7392], ["O", "2c", 0, 0.5, 0.22], ["O", "8g", 0.1078, 0.665, 0.9066], ["O", "8g", 0.1228, 0.8381, 0.2693], ["O", "8g", 0.1345, 0.6515, 0.5553], ["O", "8g", 0.1549, 0.1825, 0.2446]], "relaxed_in": "r²SCAN+U (U = 3 eV on Cu and 1.4 eV on Ti)", "starting_structure": "a measured one from the Crystallography Open Database"}, "values": {"neel_temperature_K": null, "mean_field_temperature_K": null, "curie_weiss_temperature_K": -15, "model_keeps_the_order": false, "magnon_bandwidth_meV": null, "mean_spins_with_what_they_induce_μB": {"Cu": 1.0}, "chief_couplings": [{"pair": "Cu–Cu", "distance_Å": 3.13, "neighbours": 2, "spins": "opposed", "J_meV": -1.14}, {"pair": "Cu–Cu", "distance_Å": 4.1, "neighbours": 1, "spins": "parallel", "J_meV": -0.03}, {"pair": "Cu–Cu", "distance_Å": 4.43, "neighbours": 1, "spins": "parallel", "J_meV": -0.24}, {"pair": "Cu–Cu", "distance_Å": 5.02, "neighbours": 2, "spins": "opposed", "J_meV": -0.66}, {"pair": "Cu–Cu", "distance_Å": 5.19, "neighbours": 1, "spins": "parallel", "J_meV": -0.03}, {"pair": "Cu–Cu", "distance_Å": 7.14, "neighbours": 2, "spins": "parallel", "J_meV": -0.03}]}, "measured": ["The measured magnetic order is antiferromagnetic, with k = (0, 0, 1/2), at 1.5 K, by neutron diffraction, on a powder (Kimura et al., Nature Communications, 2016).", "The measured Néel temperature is 9.5 K, from the magnetic susceptibility, on a single crystal (Kimura et al., Nature Communications, 2016).", "A real order can be non-collinear, or repeat over a longer distance than any of the few arrangements that are calculated."], "ground_state": {"method": "r²SCAN+U", "program": "dft", "energy_above_hull_meV_per_atom": 0, "magnetic_order": "antiferromagnetic"}, "notes_on_the_results": {"notes": ["They are fitted to E = −Σ J e·e over pairs of unit vectors, so a positive J favours parallel spins. There are 12 couplings, out to 7.5 Å, which take in those of longer bonds. Of the couplings, 6 are too small to tell from none, and taken as none. The fit misses the energies by 0.02 meV per spin, where those energies span 3.7 meV per spin.", "All of one atom's couplings add up to: Cu +3.23 meV. In such a sum each counts as positive where it favours this order. In the model, parallel spins lie 3.6 meV per spin above this order, with the structure held.", "Cooled in UppASD, the model ends in another collinear order, 0.06 meV per spin below this order. That gain is 3.8% of the cooled state's energy. In that state the Cu–Cu pairs at 7.14 Å that are parallel in this order have a mean cosine of −1.00.", "In a classical Monte Carlo (UppASD) the cooled state orders at 6.9 K, against 13 K in mean field. Since that state isn't the collinear order that was calculated, neither of its temperatures is given as a value.", "The remaining notes are on the crystal's structure and ground state.", "In rougher runs, whose k-points may differ, another magnetic order has nearly the lowest one's energy, and a gap in r²SCAN+U that is about 0.4 eV narrower."]}, "run_times": {"this_property": ["r²SCAN+U single point, 19 runs (spin-polarised): from 26 s (54 atoms, 16 k-points) to 83 s (108 atoms, 2×2×2 k-mesh) on 16 vCPUs, summing to 18 min.", "UppASD, classical Heisenberg Monte Carlo temperature scan with the model's ground state (8 spins and 36 couplings per cell, supercells of some thousands of spins): 19 s on 16 vCPUs (Intel Xeon).", "Together these used 4.9 vCPU-hours."]}}